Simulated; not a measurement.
{"formula": "Ra2LaCu2TaO8", "space_group": "P4/mmm", "property": "refractive index and optical absorption", "method": {"name": "r²SCAN by independent particles, moved to HSE06's gap, without excitons, local fields, phonons or spin–orbit coupling", "program": "dft", "known_error": "We have no test on magnets, and in our tests on 54 other crystals with direct gaps over 1.2 eV, it missed the refractive index measured below the gap by 3% on average."}, "notes": ["The onsets share the error of HSE06's gap. In our tests on nine magnetic oxides of copper, HSE06's gap was always wider than the measured one, by 1.4 eV on average.", "The remaining notes are on the crystal's structure and ground state.", "Nearly all the compounds of Ra from which the hull is built are copies of like elements' compounds, so a missing competing phase is likelier than usual.", "r²SCAN can choose the wrong magnetic order, or give one to a crystal that really has none."], "caution": "Some of these results are doubtful; see the notes after them.", "structure": {"cell": {"a": 3.992, "c": 12.382}, "sites": [["Ra", "2g", 0, 0, 0.3061], ["La", "1a", 0, 0, 0], ["Cu", "2h", 0.5, 0.5, 0.1395], ["Ta", "1d", 0.5, 0.5, 0.5], ["O", "2e", 0, 0.5, 0.5], ["O", "2h", 0.5, 0.5, 0.3412], ["O", "4i", 0, 0.5, 0.126]], "relaxed_in": "r²SCAN", "starting_structure": "a guess, made by putting other elements into another crystal's structure, with its cell estimated from like compounds, by learned potentials and a fit to DFT's volumes"}, "values": {"refractive_index_at_long_wavelengths": 2.24, "electronic_permittivity": 5.04, "refractive_index_at_589_nm": 2.39, "refractive_index_at_589_nm_by_polarisation": {"across c": 2.53, "along c": 2.1}, "birefringence_at_long_wavelengths": 0.292, "birefringence_at_589_nm": 0.433, "abbe_number": null, "onset_of_direct_absorption_at_1_per_μm_eV": 3.05, "onset_above_band_gap_eV": 0.52, "onset_of_direct_absorption_at_10_per_μm_eV": 3.28, "direct_absorption_at_589_nm_per_μm": 0, "efficiency_of_an_ideal_solar_cell_0.5_μm_thick_by_direct_absorption_percent": 3.2}, "ground_state": {"method": "r²SCAN", "program": "dft", "energy_above_hull_meV_per_atom": 0, "magnetic_order": "antiferromagnetic"}, "notes_on_the_results": {"notes": ["Every transition is moved up by 2.09 eV, which makes the least direct gap 3.04 eV, as in HSE06. The band gap in HSE06 is 2.53 eV, and without phonons nothing is absorbed between the two.", "The transition across r²SCAN's least direct gap is weak: its Kane energy 2|p|²/m is 0.06 eV, as a mean over polarisations (0.00 across c and 0.17 along c). That is summed over the 3 transitions within about 0.03 eV of the lowest. The first transition at that point whose mean Kane energy is 1 eV or more lies 2.86 eV higher.", "The polarisations' onsets lie close together: their spread, from where one reaches 1 per μm to where all do, is 0.05 eV.", "Up to 10 eV, the mean ε₂, smoothed by 0.1 eV, has peaks of 9.7 at 3.4 eV, 4.2 at 7.8 eV and 4.0 at 8.9 eV.", "The mean index rises by 0.1680 from 656 to 486 nm, for an Abbe number of 8.3, which doesn't count, since with phonons the crystal would absorb some of that light across its indirect gap.", "Sunlight (AM1.5G) offers 5.8 mA/cm² above the band gap of 2.53 eV, of which a film 500 nm thick on a mirror, with no reflection at its front, absorbs 1.6 by direct transitions. With only the radiative loss of a perfect absorber with that gap, a film's efficiency would be 3.2%. With so indirect a gap a real film also absorbs with a phonon's help, as silicon does, and could be far more efficient. That is as uncertain as the absorption near the edge.", "The shift exceeds the gap that it corrects, so the strength of the absorption near the edge is uncertain. Where that absorption is strong, the index is uncertain too, even at long wavelengths. In a magnet one shift for all transitions is crude, and those within an ion's own shell, which colour many such crystals, are missing. r²SCAN misplaces the f levels of La, so the transitions from or to them are unreliable.", "The remaining notes are on the crystal's structure and ground state.", "Without a U, the gap in r²SCAN of a compound with moments on an open d shell can be several times too narrow."]}, "run_times": {"this_property": ["HSE06 single point with band energies (28 atoms, 9 k-points, bands at 2 k-points, spin-polarised): 30 s on 32 vCPUs (Intel Xeon).", "r²SCAN single point with independent-particle optics, 2 runs (28 atoms, 100 k-points, spin-polarised): 24 s (1 k-point for the optics, 90 empty bands) and 44 min (139 empty bands, k·p interpolation between the k-points) on 16 vCPUs.", "Together these used 12 vCPU-hours."]}}